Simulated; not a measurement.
{"formula": "LaPdAuZn", "space_group": "R3m", "property": "electric field gradients and quadrupole couplings", "method": {"name": "r²SCAN", "program": "our DFT code", "known_error": "These runs use's own PAW data, which differ from the ground state's."}, "notes": ["The gradients are for atoms at rest. Vzz is the tensor's principal value of largest size. A coupling is the size of eQVzz/h, for the isotope's tabulated quadrupole moment Q (Stone, IAEA, INDC(NDS)-0833, 2021).", "Spin–orbit coupling is left out, which can move the gradients at and beside Au. In our tests it moved some heavy elements' by next to nothing, and Bi's in Bi₂Se₃ by over half."], "caution": "Some of these results are doubtful; see the notes after them.", "structure": {"cell": {"a": 4.469, "c": 14.867}, "sites": [["La", "3a", 0, 0, 0], ["Pd", "3a", 0, 0, 0.2116], ["Au", "3a", 0, 0, 0.7889], ["Zn", "3a", 0, 0, 0.5107]], "relaxed_in": "r²SCAN", "starting_structure": "a calculated one from the Alexandria database"}, "values": {"sites": {"La": {"Vzz_1e21_V_per_m2": -7.49, "asymmetry": 0.0, "isotope": "139La", "quadrupole_coupling_size_MHz": 37.3, "highest_NQR_line_MHz": 7.99}, "Pd": {"Vzz_1e21_V_per_m2": 8.52, "asymmetry": 0.0, "isotope": "105Pd", "quadrupole_coupling_size_MHz": 136, "highest_NQR_line_MHz": 40.8}, "Au": {"Vzz_1e21_V_per_m2": 20.9, "asymmetry": 0.0, "Vzz_axis": "along c", "isotope": "197Au", "quadrupole_coupling_size_MHz": 276, "highest_NQR_line_MHz": 138}, "Zn": {"Vzz_1e21_V_per_m2": 7.53, "asymmetry": 0.0, "isotope": "67Zn", "quadrupole_coupling_size_MHz": 22.2, "highest_NQR_line_MHz": 6.67}}}, "ground_state": {"method": "r²SCAN", "program": "our DFT code", "energy_above_hull_meV_per_atom": 35, "magnetic_order": "none"}, "notes_on_the_results": {"notes": ["By Löwdin's projections in our DFT code, Au's d orbitals hold 9.65 electrons, and dxy + dx²−y² − (dxz + dyz)/2 − dz² is +0.01, with z along the axis of Vzz. These counts move charge from anions to cations, so they compare only between sites with like neighbours, and to about 0.03 electron. A positive imbalance makes Vzz more positive, but uneven p orbitals, which aren't counted, often outweigh it.", "The gradient at Pd is what is left of large parts that cancel. In our repeats of gradients over 0.3 × 10²¹ V/m² that passed our other checks, our DFT code's and VASP's sizes differed by over a quarter at 3 of 36 sites of Pd.", "The gradient at Au is less sure than the known error says. Those of linear gold(I) were 11 to 38% too small, and those of square-planar gold(III) up to 1.9 mm/s off, most of all where the measured one is near zero.", "At La, Pd and Zn, a coarser mesh of k-points may change the gradient by up to a quarter, or by 0.04 × 10²¹ V/m² where it is small."]}, "run_times": {"this_property": ["Our DFT code, r²SCAN single point with electric field gradients (4 atoms, 12,800 k-points): 1.8 min on 4 vCPUs (Intel Xeon).", "Our DFT code, r²SCAN single point with electric field gradients on a coarser k-mesh as a check (4 atoms, 5,488 k-points): 57 s on 4 vCPUs (Intel Xeon).", "Our DFT code, r²SCAN single point (4 atoms, 2,700 k-points): 42 s on 4 vCPUs (AMD EPYC).", "Together these used 14 vCPU-minutes."]}}